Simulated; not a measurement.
{"formula": "BaBiGaO4", "space_group": "P2_1/m", "property": "lattice thermal conductivity", "of": {"temperature_K": 600}, "method": {"name": "the phonons' Boltzmann equation with three-phonon, four-phonon and isotope scattering, and wave-like tunnelling between branches, on forces from r²SCAN", "program": "The DFT code, phono3py 4.13 and FourPhonon 1.3, with our own scripts for the force constants", "known_error": "In our tests near 300 K, some in PBEsol, crystals that were too anharmonic for this method or had imaginary modes came out at 0.3 to 4 times the measured value."}, "notes": ["The crystal is taken as perfectly ordered, and any mixing of its elements on one kind of site, as in a solid solution, would usually lower the conductivity, and greatly if their masses differ widely.", "An element's sites are numbered in the order in which the structure lists them.", "Wavevectors q are in the reciprocal axes of the conventional cell.", "The vibrations are calculated without spin–orbit coupling, which can shift them with such heavy atoms.", "The remaining notes are on the crystal's structure and ground state.", "With spin–orbit coupling a gap in r²SCAN is usually too narrow, so it needn't be nearer the real one than the gap without."], "caution": "Some of these results are doubtful; see the notes after them.", "values": {"conductivity_W_per_m_K": null}, "structure": {"cell": {"a": 6.38, "b": 5.848, "c": 7.489, "beta": 115.08}, "sites": [["Ba", "2e", 0.2052, 0.25, 0.4677], ["Bi", "2e", 0.3069, 0.25, 0.0352], ["Ga", "2e", 0.78, 0.25, 0.7963], ["O", "2e", 0.9565, 0.25, 0.6596], ["O", "2e", 0.9906, 0.25, 0.061], ["O", "4f", 0.4229, 0.5044, 0.2578]], "relaxed_in": "r²SCAN", "starting_structure": "a calculated one from the Alexandria database"}, "ground_state": {"method": "r²SCAN", "program": "dft", "energy_above_hull_meV_per_atom": 70, "magnetic_order": "none"}, "notes_on_the_results": {"notes": ["The conductivity isn't settled, since at 600 K the calculated widths of its phonons are on average 31.0% of their frequencies, counting none as over 100%, and we trust this perturbation theory only up to 8%. Without four-phonon scattering, whose calculated rates are unsure once they are so high, the mean width would be 12.6%. The fitted force constants give no imaginary phonon.", "The solution itself came to 0.65 W/(m K), as a mean over directions. That and the figures below may be far off, and count as no values. In our tests, crystals that were too anharmonic mostly came out at 0.4 to 0.9 times their measured conductivities, but CuI at 4 times. The force constants were fitted to the forces in 100 randomly displaced supercells, with Born charges found by perturbation theory with r²SCAN.", "By direction, the solution came to 0.55 W/(m K) along a, 0.83 along b and 0.59 along c.", "The heat capacity is 2.16 MJ/(m³ K). In displacements as large as classical thermal motion's, the cubic forces are 25% of the harmonic ones. The strongest bonds set that figure, which says little of a loosely held atom. Over all the modes, most of which carry little heat, the phonons' widths are on average 31.0% of their frequencies, and would be 12.6% without four-phonon scattering. Four-phonon collisions make 39% of the scattering of those that carry the heat.", "Half of the heat is carried by phonons below 60 cm⁻¹, and nine tenths below 573, in a spectrum that reaches 711 and whose widest gap runs from 335 to 413. Half is carried by free paths of over 0.51 nm, in modes that hold 2.0% of the heat capacity. Half is carried by phonons that are faster than 1.7 km/s, and half by those that live longer than 0.26 ps. These medians follow whichever modes still carry the heat, so more scattering can raise them.", "By frequency, in steps of 100 cm⁻¹ from zero, the shares of the heat are 54, 9, 9, 4, 8, 10 and 6%. By branch, counted from the lowest at each wavevector, the first 6 carry 15, 20, 12, 1, 2 and 1%, and the other 36 together 49%.", "These are the 8 modes with the largest shares of the heat on this mesh of 567 wavevectors, each with its number of equivalent wavevectors, its frequency, speed and lifetime, and their joint share: branch 1 at q = (1/9, 0, −1/7), ×2, 9 cm⁻¹, 1.6 km/s, 25 ps, 3.2%; branch 2 at q = (1/9, 0, −1/7), ×2, 13 cm⁻¹, 1.8 km/s, 17 ps, 3.0%; branch 3 at q = (1/9, 0, 0), ×2, 19 cm⁻¹, 3.1 km/s, 6.0 ps, 2.9%; branch 3 at q = (0, 0, 1/7), ×2, 24 cm⁻¹, 3.3 km/s, 4.1 ps, 2.3%; branch 3 at q = (1/9, 0, −1/7), ×2, 21 cm⁻¹, 2.9 km/s, 5.1 ps, 2.2%; branch 2 at q = (1/9, 0, 0), ×2, 10 cm⁻¹, 1.7 km/s, 15 ps, 2.2%; branch 1 at q = (1/9, 0, 0), ×2, 10 cm⁻¹, 1.7 km/s, 15 ps, 2.2%; branch 2 at q = (1/9, 1/9, 0), ×4, 17 cm⁻¹, 2.2 km/s, 4.2 ps, 1.8%. The modes nearest Γ also stand for the longer waves that the mesh misses, so their shares, and those of the lowest frequencies, depend on the mesh. The four-phonon rates are sampled at random, so the lifetime and share of a mode that is scattered mostly that way can be far off.", "It would be 33% higher without four-phonon scattering, the same with one isotope of each element, and the same by relaxation times, which treat every collision as resisting the flow. Tunnelling between modes gives 69% of it, or 0.45 W/(m K), which is left out of the shares of the heat above. Our own correction for the longest sound waves, which phono3py's mesh samples poorly, gives 4% of the conductivity. In grains of 100 nm, whose walls scatter every phonon, it is 0.64 W/(m K), or 98% as much. That includes 0.45 W/(m K) of tunnelling, which was calculated again with the walls' scattering added to the modes' widths. Of the heat in those grains, tunnelling aside, half is carried below 93 cm⁻¹ and nine tenths below 576, and the lowest three branches carry 44%. With tunnelling, the conductivity within such a grain is 0.53 W/(m K) along a, 0.82 along b and 0.57 along c. Tunnelling isn't calculated again for the mean values without four-phonon scattering and with one isotope of each element, but is held at 0.45 W/(m K).", "By the fitted force constants, the lowest optical mode at Γ is 43 cm⁻¹, moving the atoms mostly along b, with 65% of its kinetic energy on Bi and 16% on O; and the lowest mode of the waves that double the cell, at q = (0, 0, 1/2), is 19 cm⁻¹, moving the atoms mostly along b, with 64% of its kinetic energy on Bi, 22% on O (11% on O1 and 10% on O3) and 13% on Ga. Under 40 cm⁻¹ the fit can be off by tens of cm⁻¹, and can hide a weak instability. A mode can be low because its atoms are heavy, so these shares needn't show which atom is held most loosely.", "At 600 K its phonons are strongly damped. Heat then also shifts their frequencies, which is left out, and can change the value by a third or more.", "A separate calculation of its harmonic spectrum, by frozen waves, found no imaginary mode at its own wavevectors.", "The remaining notes are on the crystal's structure and ground state.", "Without spin–orbit coupling, a wide gap in r²SCAN of an oxide of Bi is typically within about 10% of the measured edge of absorption."]}, "run_times": {"this_property": ["Drawing of randomly displaced supercells: 1 s on 4 vCPUs (AMD EPYC).", "r²SCAN single point, 44 runs: from 5 s (70 atoms, 3 k-points) to 33 s (70 atoms, 6 k-points) on 16 vCPUs, summing to 9.4 min.", "r²SCAN single point, 60 runs: from 8 s (42 atoms, 3 k-points) to 17 s (42 atoms, 2×2×2 k-mesh) on 4 vCPUs (AMD EPYC), summing to 13 min.", "r²SCAN DFPT permittivity and Born charges with their ground state (14 atoms, 36 k-points, further k-points of its own for the field's response): 11 s on 16 vCPUs (AMD EPYC).", "phono3py and FourPhonon, phonon Boltzmann transport with three-phonon scattering and randomly sampled four-phonon processes, after a fit of force constants to given forces (14 atoms, 567 three-phonon q-points): 5.4 min on 16 vCPUs (Intel Xeon).", "Together these used 4.9 vCPU-hours."]}}